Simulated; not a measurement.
{"formula": "KCrF3", "space_group": "C2/m", "property": "band gap and magnetic moments under pressure", "method": {"name": "r²SCAN+U (U = 1 eV on Cr), from cells of slightly less and more volume with the shape and atoms relaxed, at 0 K", "program": "dft", "known_error": "In our tests of r²SCAN on nine mostly stiff crystals without moments, the gap's dE/d ln V was on average 1.0 eV from the measured one and its dE/dP 7 meV per GPa, though a soft crystal's error per GPa can be many times that, and those tests say nothing of a magnet's slopes."}, "notes": ["The remaining notes are on the crystal's structure and ground state.", "In our tests on five chlorides and bromides, the gap in r²SCAN with a U was up to 1.5 eV too narrow. We have tested no fluoride, whose gap may be several eV too narrow.", "r²SCAN+U can choose the wrong magnetic order, or give one to a crystal that really has none."], "caution": "The crystal's structure or ground state is in some doubt; see the notes after the results.", "structure": {"cell": {"a": 7.893, "b": 8.657, "c": 5.813, "beta": 132.88}, "sites": [["K", "4g", 0, 0.2477, 0], ["Cr", "2c", 0, 0, 0.5], ["Cr", "2d", 0, 0.5, 0.5], ["F", "4h", 0, 0.2278, 0.5], ["F", "4i", 0.2071, 0, 0.4138], ["F", "4i", 0.3127, 0, 0.0447]], "relaxed_in": "r²SCAN+U (U = 1 eV on Cr)", "starting_structure": "a measured one from the Crystallography Open Database"}, "values": {"gap_slope_with_pressure_meV_per_GPa": -53.4, "gap_slope_with_log_volume_eV": 2.93, "least_direct_gap_slope_with_log_volume_eV": 2.88, "log_moment_slope_with_log_volume": 0.04, "hydrostatic_bulk_modulus_GPa": 54.7}, "ground_state": {"method": "r²SCAN+U", "program": "dft", "energy_above_hull_meV_per_atom": 43, "band_gap_eV": 2.1, "magnetic_order": "antiferromagnetic"}, "notes_on_the_results": {"notes": ["With 2% less and more volume (steps of 0.02 in ln V), and the shape and atoms relaxed, in the same magnetic order, the pressure changes by +1.16 and −1.02 GPa, which is a bulk modulus of 54.7 GPa. Each 1% of volume changes a by 0.23%, b by 0.33% and c by 0.33%, and the angles too.", "The r²SCAN+U gap changes by −58 meV when squeezed and by +59 meV when stretched, so dE/d ln V is 2.93 eV and dE/dP is −53.4 meV per GPa.", "The least direct gap changes by −57 meV when squeezed and by +59 meV when stretched, so its dE/d ln V is 2.88 eV and its dE/dP is −52.6 meV per GPa.", "The integral of the spin density's size, which is 0.80 μB per atom, changes by −0.08% when squeezed and by +0.08% when stretched, so d ln m/d ln V is 0.04.", "The remaining notes are on the crystal's structure and ground state.", "The lowest calculated mixture of competing phases rests on the fitted energy of Cr, with which that metal's compounds are usually off by 0.1 eV for each of its atoms, and seldom by over 0.3. Alloys and other metal-rich compounds of Cr are left out in r²SCAN+U, and one of them might lower the mixture."]}, "run_times": {"this_property": ["r²SCAN+U relaxation in a fixed cell, 7 runs (20 atoms, 144 k-points, spin-polarised): from 18 s (1 step) to 44 s (4 steps) on 16 vCPUs (AMD EPYC), summing to 3.9 min.", "r²SCAN+U single point with band energies, 3 runs (20 atoms, 144 k-points, bands at 55 k-points, spin-polarised): 23 to 36 s each on 16 vCPUs (AMD EPYC), summing to 93 s.", "Together these used 87 vCPU-minutes."]}}